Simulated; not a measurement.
{"title": "Selective deposition: MoO₂Cl₂ [dichlorodioxomolybdenum] on a layer of the inhibitor SiMe₃(NEt₂) [(diethylamino)trimethylsilane] on amorphous SiO₂ with 4.1 OH per nm²", "layer": {"each_molecule_binds_by": "SiMe₃(NEt₂) + H* → SiC₃H₉* + C₄H₁₁N", "molecules_in_the_full_cell": 4, "molecules_per_nm2": 2.8, "note": "The layer is taken as given here, whether or not it would form and last at a process's temperature."}, "notation": "A star marks what is bound to the surface, and an inhibitor's group is written as its formula in square brackets.", "series": [{"series": "Selective deposition: MoO₂Cl₂ [dichlorodioxomolybdenum] on a layer of SiMe₃(NEt₂) [(diethylamino)trimethylsilane] on each surface", "what_changes": "the surface"}, {"series": "Selective deposition: each precursor on a layer of SiMe₃(NEt₂) [(diethylamino)trimethylsilane] on amorphous SiO₂ with 4.1 OH per nm²", "what_changes": "the precursor"}, {"series": "Selective deposition: MoO₂Cl₂ [dichlorodioxomolybdenum] on a layer of each inhibitor on amorphous SiO₂ with 4.1 OH per nm²", "what_changes": "the inhibitor"}], "method": {"slab": "The slab was cut from a glass that the learned potential PET-MAD-S 1.6 quenched from the melt, and that r²SCAN+rVV10 relaxed to zero stress. Its lower part is held, and the cut bonds there are capped with H or OH. That potential chose which silanols to condense, and annealed the top, and r²SCAN+rVV10 then chose among several forms. Learned potentials proposed the layer's packing. For this record DFT relaxed all but the 34 held atoms of the slab's 149 (Si₃₃C₁₂H₄₄O₆₀), in a periodic cell of 12.05 by 12.04 Å at 91° (1.45 nm²) that is 30 Å high. Those atoms and that height are the full layer's.", "dft": "Plane-wave PAW DFT, with a cutoff of 540 eV (around which the plane waves fade out), the Γ point alone, Gaussian smearing of 0.01 eV and a dipole correction. Each gas is one molecule in a box, at the same cutoff. Structures were converged on r²SCAN+rVV10's own forces, to 0.05 eV/Å, or at worst 0.1, unless a doubt says otherwise, by our optimiser, in which a learned potential only chooses the next point. Each energy is then a single point with a search for lower electronic states, magnetic ones included. The values in HSE06-D3(BJ), optB88-vdW, rev-vdW-DF2 and ωB97M-V are such single points on r²SCAN+rVV10's structures, and not those methods' own minima or saddles.", "search": "The structures were proposed by the potential PET-MAD (PET-MAD-S 1.6, learned from r²SCAN without spin), with D3(BJ) added. For binding, the whole precursor was dropped on the layer from up to 32 starts, and the lowest were briefly annealed with the layer. A reaction's own start counts as bound too, unless the potential's way in to it has a hump that would hinder it. A lower start behind such a hump is noted, or listed as a reaction if it binds by over 1.8 eV. Each search's energies count from the lowest, in DFT, of a few forms of the layer alone, among them any lower one that it had itself made. These reactions were searched, unless a note says otherwise: up to three sorts with the face itself, at the roomiest places that the layer leaves, and the likeliest of a few sorts of attack on the inhibitor. For each, the precursor was lowered into the layer from up to 32 starts, held with its bonds half made, and annealed. The lowest structures were climbed to saddles, or scanned along those bonds. Where the top was low, the precursor was also drawn back out by stages, to look for a higher point on its way in. DFT then converged the best path's top and its products, but didn't follow the path between them. A saddle has a negative curvature in DFT along the reacting bonds, and may have soft unstable motions besides. Where none was reached, the top is a structure that springs held, without the springs' energy, which can lie above or below the true saddle. Where the way in has a top too, the values are for the one whose free energy at 500 K is estimated to be higher, and each rate takes whichever is higher by its own method and temperature. A second learned potential also annealed some of the best structures, and its structure is used where DFT found that clearly lower. A lower pose or path, or another reaction altogether, may exist.", "states": "All of these are r²SCAN+rVV10's, unless a key names another method. An atom's number is its place in the cell, and a bonded neighbour is any atom within about 1.3 times the sum of the covalent radii, which at a saddle can be a mere contact. Energies count from the surface before the step, with any arriving gas far away. A slab's gap and edges are those of the whole thin slab at its k-points, surface states and underside included, so they aren't the material's own. The dipole is the whole cell's, and is positive where its positive end is on top. The room above a site is the mean distance to the inhibitors' nearest heavy atom from points 1.5, 3 and 4.5 Å above it, each counted up to 6 Å. Positions are those of the precursor and the atoms that hold it, with the vacuum along +z.", "rates": "Rates are by transition-state theory, from each named method's energies on r²SCAN+rVV10's structures, with a value for each temperature. The spread is the range of the methods' logarithms. rev-vdW-DF2 and optB88-vdW are close kin, so their agreement shows little. Gases are ideal, with their translation, rigid rotation, symmetry number and spin. Calculated vibrations are r²SCAN+rVV10's harmonic ones, of the whole molecule and of the surface's light atoms that it engages. A small imaginary one counts as real, and any under 50 cm⁻¹ is raised to that. Estimated vibrations come from a rule of ours, which turns a gas's rigid motions into soft vibrations and is fitted to calculated ones, so their prefactors are only typical ones. On 919 calculated states, most of them outside that fit, it misses the free energy's thermal part by 12% on average (about 13-fold in a rate at 280 °C), and by far more with bulky ligands, so it's shifted to match a like calculated state where there is one. Every site is taken to cover 0.2 nm², to match the calculated one, to ignore its neighbours and to trap each molecule that strikes it while it's empty. Desorption follows from that by detailed balance. “At once” marks a constant over kT/h, about 10¹³ s⁻¹, where this theory fails and no spread is given. A reaction's rate is how fast an unreacted site is converted for good, if that were its only reaction. A product can fall back until its by-product leaves, or until a further step uses it up, which is assumed to take a second. Only the time that a site spends unreacted is counted, so a rate can exceed that step's. The rate includes the wait for a molecule, so it can't exceed the collisions, and methods that all reach that limit may still differ on the barrier. Tunnelling, other conformers and a weakly bound molecule's free gliding are left out, so the spread isn't the whole error. These are single steps on an ideal face, and not rates of growth."}, "known_errors": ["This method's transition states missed our check against measurements: r²SCAN+rVV10 put 18 of 19, mostly of small molecules on silicon and metals, lower against the gas than experiments do, and was off by 0.38 eV on average (76% of their mean size, or 3.7 decades in a rate at 250 °C), and rev-vdW-DF2 by 0.30 eV (59%). A second check judged r²SCAN+rVV10's mean errors by pass marks that we fixed beforehand. Its measurements are mostly of small molecules, and its desorptions mostly of weakly bound ones, near 200 K. The 55 free-energy barriers to desorption from metals were 22% off, mostly too high, which passes, but is no better than guessing one value for all (rev-vdW-DF2 was 30% off, mostly too low, and misses). Without Au and Ag r²SCAN+rVV10's error is 32%, which would miss. The 31 on bare oxides and graphite were 18% off, which passes (rev-vdW-DF2 was 29% off, and misses). The 20 prefactors of desorption were 1.5 decades off, mostly too high, which only just passes, but is no better than guessing one value for all. The 16 free-energy barriers to a first reaction on metals were 26% off, mostly too low, which misses (rev-vdW-DF2 was 26% off, mostly too low, and misses). The 14 free-energy barriers to a layer's decomposition on metals were 51% off, mostly too high, which misses, and is no better than guessing one value for all (rev-vdW-DF2 was 50% off, and misses). The worst was four times too high, in a perfect layer that left its fragments no free site, and 3 more layers gave no value. The 10 chances that a precursor reacts at a collision were 4.2 decades off, too high in 8, which misses, and is no better than guessing one value for all (rev-vdW-DF2 was 4.0 decades off, too high in 8, and misses). About half of those references are our estimates from the dose that saturates a face, whereas the calculation is for its best site. The 12 chances that H₂ or CH₄ reacts at a collision with a metal were 1.6 decades off, too high in 12, which passes (rev-vdW-DF2 was 1.0 decades off, too high in 10, and passes). The 43 full layers' densities were 27% off, which misses. On metals the outcome was right for 42 of 43 molecules that react on heating, and 18 of 27 that leave whole, which misses. Another 5 of its slowest cases hadn't ended. No rate was checked for a precursor of Mo, Ru or Hf, on a native oxide, or for any precursor on a layer.", "The layer is one packing in a small periodic cell, on an ideal slab, and a missing molecule repeats in every cell. A real layer has a range of gaps, and boundaries and dirt, and can spread aside to make room. A co-reactant can also change it, as by hydrolysing a silane's remaining ligands. So these numbers don't say whether a real film grows. No barrier in a layer has been checked against a measurement.", "Forty cases on layers were searched again, from another seed and with twice the effort. In r²SCAN+rVV10, 76 bound states moved by 0.06 eV on average (5% of the binding), and three were lower by 0.2 to 0.9 eV. 126 reactions' tops moved by 0.15 eV (13% of their mean distance from the gas's level): 12 were lower by 0.2 to 1.3 eV, and 14 higher by 0.2 to 1.0. So the fastest rate at 250 °C moved over a hundredfold on 17 of 75 faces. Both searches share their potentials and their rules for sites, and can miss the same path.", "Outside the rates, energies are electronic ones, extrapolated to no smearing, with no zero-point, thermal or entropy terms and no spin–orbit coupling. They hold for this slab and coverage, and the slab's size wasn't varied for this case.", "These are calculated steps on ideal slabs, and no forecast of whether or where a film grows, even where the methods agree. A rule that we built on such steps called 22 of 50 published cases of selective deposition rightly (44%), where always saying “no selectivity” gets 25.", "The SiO₂ slab isn't in its lowest form. The values here count from the slab as it was prepared, unless they say otherwise."], "doubts": ["This is one patch of 1.5 nm² of one glass, whose sites differ from each other and from other patches'. It has strained small rings, and hollows about 5 Å deep."], "on_the_full_layer": {"the_layer_alone": {"room_above_the_roomiest_site_Å": 3.2, "gap_eV": {"r²SCAN+rVV10": 5.7, "HSE06-D3(BJ)": 6.59}, "band_edges_from_the_vacuum_eV": {"r²SCAN+rVV10": {"highest_filled": -6.93, "lowest_empty": -1.23}, "HSE06-D3(BJ)": {"highest_filled": -7.57, "lowest_empty": -0.97}}, "dipole_e_Å": 0.05}, "binding": {"value": {"quantity": "adsorption energy of the whole precursor, which is negative where it binds", "eV": {"r²SCAN+rVV10": -0.47, "HSE06-D3(BJ)": -0.61, "optB88-vdW": -0.61, "rev-vdW-DF2": -0.38, "ωB97M-V": -0.52}, "agreement": "The slab's 5 methods with dispersion agree on the sign, and span 0.23 eV, or 49% of r²SCAN+rVV10's value."}, "held_by": "no bond or hydrogen bond, going by distances", "shortest_distances_Å": {"its Mo to an inhibitor's H": 2.97}, "height_of_its_Mo_above_the_undisturbed_layer's_highest_heavy_atom_Å": 0.5, "bader_charge_of_the_bound_molecule_e": -0.01}, "reactions": [{"sort": "exchange of its Cl with the face's O–H", "equation": "O–H* + MoO₂Cl₂ → O–MoO₂Cl* + HCl", "outcome": "DFT converged a saddle, which in the learned potential leads from the whole precursor to the products. On the way in between the inhibitors, the potential found no hump that lay above both its own top of the reaction and a level 1.1 eV under the gas.", "values": [{"quantity": "energy of the saddle, from the layer and the gas apart", "eV": {"r²SCAN+rVV10": 0.72, "HSE06-D3(BJ)": 0.7, "optB88-vdW": 0.71, "rev-vdW-DF2": 0.99, "ωB97M-V": 0.68}, "agreement": "The slab's 5 methods with dispersion agree on the sign, and span 0.31 eV, or 43% of r²SCAN+rVV10's value."}, {"quantity": "barrier, from the bound precursor to the saddle", "eV": {"r²SCAN+rVV10": 1.19, "HSE06-D3(BJ)": 1.31, "optB88-vdW": 1.32, "rev-vdW-DF2": 1.37, "ωB97M-V": 1.21}, "agreement": "The slab's 5 methods with dispersion span 0.18 eV, or 15% of r²SCAN+rVV10's value."}, {"quantity": "reaction energy with all the products on the surface, from the layer and the gas apart", "eV": {"r²SCAN+rVV10": 0.08, "HSE06-D3(BJ)": -0.02, "optB88-vdW": 0.05, "rev-vdW-DF2": 0.32, "ωB97M-V": -0.06}, "agreement": "The slab's 5 methods with dispersion disagree on the sign, and span 0.38 eV, about a value near zero."}, {"quantity": "reaction energy with its last product in the gas, from the layer and the gas apart", "eV": {"r²SCAN+rVV10": 0.28, "HSE06-D3(BJ)": 0.2, "optB88-vdW": 0.28, "rev-vdW-DF2": 0.5, "ωB97M-V": 0.13}, "agreement": "The slab's 5 methods with dispersion agree on the sign, and span 0.37 eV, or 132% of r²SCAN+rVV10's value."}], "states": [{"state": "the reaction's top", "energy_eV": 0.72, "lengths_Å": {"H93–Cl153": 1.5, "Mo150–O92": 2.0, "O92–H93": 1.25, "Mo150–Cl153": 2.92}, "height_of_its_Mo_above_the_undisturbed_layer's_highest_heavy_atom_Å": -2.9, "bonded_neighbours_Å": {"O92": "H93 1.25, Si72 1.66, Mo150 2.00", "H93": "O92 1.25, Cl153 1.50", "Mo150": "O152 1.67, O151 1.67, O92 2.00, Cl154 2.27, Cl153 2.92", "Cl153": "H93 1.50, Mo150 2.92"}, "bader_charges_e": {"O92": -1.4, "H93": 0.52, "Mo150": 2.54, "Cl153": -0.58}, "gap_eV": {"r²SCAN+rVV10": 2.9, "HSE06-D3(BJ)": 3.89}, "dipole_e_Å": 0.0}, {"state": "the products on the surface", "energy_eV": 0.08, "lengths_Å": {"H93–Cl153": 1.29, "Mo150–O92": 1.88, "O92–H93": 4.22, "Mo150–Cl153": 5.45}, "height_of_its_Mo_above_the_undisturbed_layer's_highest_heavy_atom_Å": -3.1, "bonded_neighbours_Å": {"O92": "Si72 1.65, Mo150 1.88", "H93": "Cl153 1.29", "Mo150": "O152 1.67, O151 1.68, O92 1.88, Cl154 2.27", "Cl153": "H93 1.29"}, "bader_charges_e": {"O92": -1.38, "H93": 0.31, "Mo150": 2.57, "Cl153": -0.33}, "gap_eV": {"r²SCAN+rVV10": 3.22, "HSE06-D3(BJ)": 4.19}, "dipole_e_Å": 0.12}, {"state": "the surface without what leaves", "energy_eV": 0.28, "lengths_Å": {"Mo150–O92": 1.88}, "height_of_its_Mo_above_the_undisturbed_layer's_highest_heavy_atom_Å": -3.1, "bonded_neighbours_Å": {"O92": "Si72 1.65, Mo150 1.88", "Mo150": "O152 1.68, O151 1.68, O92 1.88, Cl154 2.27"}, "bader_charges_e": {"O92": -1.38, "Mo150": 2.57}, "gap_eV": {"r²SCAN+rVV10": 3.3, "HSE06-D3(BJ)": 4.27}, "dipole_e_Å": 0.26}], "positions_Å": {"the reaction's top": "Si72 8.60 5.62 14.46; O92 7.35 5.78 15.54; H93 7.61 6.02 16.73; Mo150 5.62 6.77 15.66; O151 4.89 6.22 14.26; O152 5.97 8.36 15.33; Cl153 7.28 6.65 18.06; Cl154 3.90 6.82 17.14"}}, {"sort": "an attack across the Si–O bond that anchors the inhibitor", "equation": "O–[C₃H₉Si]* + MoO₂Cl₂ → O–MoOCl₂(O[C₃H₉Si])*", "outcome": "DFT converged a saddle, which in the learned potential leads from the whole precursor to the products. On the way in between the inhibitors, the potential found no hump that lay above both its own top of the reaction and a level 1.1 eV under the gas.", "values": [{"quantity": "energy of the saddle, from the layer and the gas apart", "eV": {"r²SCAN+rVV10": 0.82, "HSE06-D3(BJ)": 0.87, "optB88-vdW": 0.82, "rev-vdW-DF2": 1.05, "ωB97M-V": 0.84}, "agreement": "The slab's 5 methods with dispersion agree on the sign, and span 0.23 eV, or 28% of r²SCAN+rVV10's value."}, {"quantity": "barrier, from the bound precursor to the saddle", "eV": {"r²SCAN+rVV10": 1.29, "HSE06-D3(BJ)": 1.48, "optB88-vdW": 1.43, "rev-vdW-DF2": 1.43, "ωB97M-V": 1.36}, "agreement": "The slab's 5 methods with dispersion span 0.19 eV, or 15% of r²SCAN+rVV10's value."}, {"quantity": "reaction energy with all the products on the surface, from the layer and the gas apart", "eV": {"r²SCAN+rVV10": -0.33, "HSE06-D3(BJ)": -0.33, "optB88-vdW": -0.3, "rev-vdW-DF2": -0.09, "ωB97M-V": -0.24}, "agreement": "The slab's 5 methods with dispersion agree on the sign, and span 0.24 eV, or 73% of r²SCAN+rVV10's value."}], "states": [{"state": "the reaction's top", "energy_eV": 0.82, "lengths_Å": {"Si111–O151": 1.95, "Mo150–O96": 2.13, "Si111–O96": 2.01}, "height_of_its_Mo_above_the_undisturbed_layer's_highest_heavy_atom_Å": -0.6, "bonded_neighbours_Å": {"O96": "Si74 1.64, Si111 2.01, Mo150 2.13", "Si111": "C120 1.87, C116 1.88, C112 1.90, O151 1.95, O96 2.01", "Mo150": "O152 1.68, O151 1.75, O96 2.13, Cl154 2.27, Cl153 2.29", "O151": "Mo150 1.75, Si111 1.95"}, "bader_charges_e": {"O96": -1.53, "Si111": 3.0, "Mo150": 2.57, "O151": -1.02}, "gap_eV": {"r²SCAN+rVV10": 1.79, "HSE06-D3(BJ)": 2.67}, "dipole_e_Å": -0.04}, {"state": "the products on the surface", "energy_eV": -0.33, "lengths_Å": {"Si111–O151": 1.7, "Mo150–O96": 1.87, "Si111–O96": 3.39}, "height_of_its_Mo_above_the_undisturbed_layer's_highest_heavy_atom_Å": -0.7, "bonded_neighbours_Å": {"O96": "Si74 1.62, Mo150 1.87", "Si111": "O151 1.70, C112 1.86, C120 1.86, C116 1.86", "Mo150": "O152 1.67, O151 1.82, O96 1.87, Cl153 2.33, Cl154 2.33", "O151": "Si111 1.70, Mo150 1.82"}, "bader_charges_e": {"O96": -1.34, "Si111": 3.02, "Mo150": 2.65, "O151": -1.24}, "gap_eV": {"r²SCAN+rVV10": 2.29, "HSE06-D3(BJ)": 3.22}, "dipole_e_Å": -0.09}]}], "rates": {"celsius": [250, 400, 550], "gas_pressure_Pa": 10, "log10_collisions_with_a_site_per_second": [4.2, 4.2, 4.1], "the_whole_molecule": {"vibrations": "estimated", "entropy_of_adsorption_J_per_mol_K_at_400_C_and_1_bar": -163, "desorption": {"log10_rate_constant_per_second": {"r²SCAN+rVV10": ["at once", "at once", "at once"], "rev-vdW-DF2": ["at once", "at once", "at once"], "optB88-vdW": [12.0, 13.0, "at once"], "HSE06-D3(BJ)": [11.9, 12.9, "at once"], "ωB97M-V": [12.8, "at once", "at once"]}}, "log10_share_of_sites_taken_if_it_did_not_react": {"r²SCAN+rVV10": [-9.1, -9.9, -10.3], "rev-vdW-DF2": [-9.9, -10.5, -10.9], "optB88-vdW": [-7.7, -8.8, -9.5], "HSE06-D3(BJ)": [-7.7, -8.8, -9.4], "ωB97M-V": [-8.5, -9.4, -10.0], "spread": [2.2, 1.7, 1.5]}}, "reactions": [{"equation": "O–H* + MoO₂Cl₂ → O–MoO₂Cl* + HCl", "vibrations": "calculated and estimated", "over_its_transition_state_from_the_bound_molecule": {"log10_prefactor_per_second_at_400_C": 11.4, "arrhenius_activation_energy_eV_at_400_C": {"r²SCAN+rVV10": 1.05, "rev-vdW-DF2": 1.24, "optB88-vdW": 1.18, "HSE06-D3(BJ)": 1.18, "ωB97M-V": 1.07}, "log10_rate_constant_per_second": {"r²SCAN+rVV10": [1.3, 3.5, 5.0], "rev-vdW-DF2": [-0.5, 2.2, 3.9], "optB88-vdW": [0.0, 2.6, 4.2], "HSE06-D3(BJ)": [0.1, 2.6, 4.2], "ωB97M-V": [1.1, 3.4, 4.9], "spread": [1.8, 1.3, 1.1]}}, "log10_reverse_rate_constant_per_second": {"r²SCAN+rVV10": [6.6, 8.1, 9.0], "rev-vdW-DF2": [6.3, 7.8, 8.8], "optB88-vdW": [6.4, 7.9, 8.9], "HSE06-D3(BJ)": [5.8, 7.5, 8.5], "ωB97M-V": [5.6, 7.3, 8.4], "spread": [1.0, 0.8, 0.6]}, "desorption_of_its_by_product": "at once", "log10_chance_that_a_colliding_molecule_reacts_before_it_leaves": {"r²SCAN+rVV10": [-12.0, -10.5, -9.5], "rev-vdW-DF2": [-14.6, -12.5, -11.1], "optB88-vdW": [-11.9, -10.4, -9.4], "HSE06-D3(BJ)": [-11.8, -10.3, -9.3], "ωB97M-V": [-11.7, -10.2, -9.2], "spread": [2.9, 2.3, 1.9]}, "log10_rate_per_site_per_second_if_it_were_the_only_reaction": {"r²SCAN+rVV10": [-7.8, -6.3, -5.3], "rev-vdW-DF2": [-10.4, -8.3, -7.0], "optB88-vdW": [-7.7, -6.3, -5.3], "HSE06-D3(BJ)": [-7.6, -6.2, -5.2], "ωB97M-V": [-7.4, -6.0, -5.1], "spread": [3.0, 2.3, 1.9]}}, {"equation": "O–[C₃H₉Si]* + MoO₂Cl₂ → O–MoOCl₂(O[C₃H₉Si])*, where the inhibitor's group is in square brackets", "note": "By r²SCAN+rVV10 at 250 °C its product mostly falls back, so its rate rests on the assumed further step, and would be higher if that is quicker.", "vibrations": "calculated and estimated", "over_its_transition_state_from_the_bound_molecule": {"log10_prefactor_per_second_at_400_C": 11.1, "log10_rate_constant_per_second": {"r²SCAN+rVV10": [-1.3, 1.5, 3.2], "rev-vdW-DF2": [-2.7, 0.4, 2.4], "optB88-vdW": [-2.7, 0.4, 2.4], "HSE06-D3(BJ)": [-3.1, 0.0, 2.1], "ωB97M-V": [-2.0, 0.9, 2.8], "spread": [1.8, 1.5, 1.1]}}, "log10_rate_per_site_per_second_if_it_were_the_only_reaction": {"r²SCAN+rVV10": [-12.0, -12.6, -12.9], "rev-vdW-DF2": [-14.3, -14.4, -14.4], "optB88-vdW": [-12.3, -12.8, -13.1], "HSE06-D3(BJ)": [-12.0, -12.6, -12.9], "ωB97M-V": [-12.9, -13.3, -13.5], "spread": [2.3, 1.8, 1.5]}}]}}, "on_the_layer_with_one_molecule_missing": {"the_layer_alone": {"room_above_the_roomiest_site_Å": 4.3, "gap_eV": {"r²SCAN+rVV10": 5.64, "HSE06-D3(BJ)": 6.53}, "band_edges_from_the_vacuum_eV": {"r²SCAN+rVV10": {"highest_filled": -7.07, "lowest_empty": -1.43}, "HSE06-D3(BJ)": {"highest_filled": -7.72, "lowest_empty": -1.18}}, "dipole_e_Å": -0.1}, "binding": {"value": {"quantity": "adsorption energy of the whole precursor, which is negative where it binds", "eV": {"r²SCAN+rVV10": -0.56, "HSE06-D3(BJ)": -0.63, "optB88-vdW": -0.62, "rev-vdW-DF2": -0.41, "ωB97M-V": -0.61}, "agreement": "The slab's 5 methods with dispersion agree on the sign, and span 0.22 eV, or 39% of r²SCAN+rVV10's value."}, "held_by": "bonding of its Mo to the face's O and hydrogen bonding of its Cl to the face's H", "shortest_distances_Å": {"its Cl to the face's H": 2.59, "its Mo to the face's O": 2.45}, "height_of_its_Mo_above_the_undisturbed_layer's_highest_heavy_atom_Å": 0.3, "bader_charge_of_the_bound_molecule_e": -0.05}, "reactions": [{"sort": "exchange of its Cl with the face's O–H", "equation": "O–H* + MoO₂Cl₂ → O–MoO₂Cl* + HCl", "outcome": "DFT converged a saddle, which in the learned potential leads from the whole precursor to the products. On the way in between the inhibitors, the potential found no hump that lay above both its own top of the reaction and a level 1.1 eV under the gas.", "values": [{"quantity": "energy of the saddle, from the layer and the gas apart", "eV": {"r²SCAN+rVV10": 0.22, "HSE06-D3(BJ)": 0.2, "optB88-vdW": 0.14, "rev-vdW-DF2": 0.34, "ωB97M-V": 0.31}, "agreement": "The slab's 5 methods with dispersion agree on the sign, and span 0.20 eV, or 91% of r²SCAN+rVV10's value."}, {"quantity": "barrier, from the bound precursor to the saddle", "eV": {"r²SCAN+rVV10": 0.78, "HSE06-D3(BJ)": 0.83, "optB88-vdW": 0.76, "rev-vdW-DF2": 0.75, "ωB97M-V": 0.92}, "agreement": "The slab's 5 methods with dispersion span 0.17 eV, or 22% of r²SCAN+rVV10's value."}, {"quantity": "reaction energy with all the products on the surface, from the layer and the gas apart", "eV": {"r²SCAN+rVV10": -0.29, "HSE06-D3(BJ)": -0.38, "optB88-vdW": -0.41, "rev-vdW-DF2": -0.18, "ωB97M-V": -0.31}, "agreement": "The slab's 5 methods with dispersion agree on the sign, and span 0.23 eV, or 79% of r²SCAN+rVV10's value."}, {"quantity": "reaction energy with its last product in the gas, from the layer and the gas apart", "eV": {"r²SCAN+rVV10": 0.15, "HSE06-D3(BJ)": 0.02, "optB88-vdW": 0.04, "rev-vdW-DF2": 0.19, "ωB97M-V": 0.08}, "agreement": "The slab's 5 methods with dispersion agree on the sign, and span 0.17 eV, or 113% of r²SCAN+rVV10's value."}], "states": [{"state": "the reaction's top", "energy_eV": 0.22, "lengths_Å": {"H98–Cl141": 1.51, "Mo138–O97": 2.05, "O97–H98": 1.27, "Mo138–Cl141": 2.78}, "height_of_its_Mo_above_the_undisturbed_layer's_highest_heavy_atom_Å": -0.7, "bonded_neighbours_Å": {"O97": "Si79 1.66, Mo138 2.05", "H98": "Cl141 1.51", "Mo138": "O140 1.67, O139 1.68, O97 2.05, Cl142 2.26, Cl141 2.78", "Cl141": "H98 1.51, Mo138 2.78"}, "bader_charges_e": {"O97": -1.4, "H98": 0.52, "Mo138": 2.56, "Cl141": -0.57}, "gap_eV": {"r²SCAN+rVV10": 3.09, "HSE06-D3(BJ)": 4.1}, "dipole_e_Å": -0.48}, {"state": "the products on the surface", "energy_eV": -0.29, "lengths_Å": {"H98–Cl141": 1.32, "Mo138–O97": 1.91, "O97–H98": 2.65, "Mo138–Cl141": 3.31}, "height_of_its_Mo_above_the_undisturbed_layer's_highest_heavy_atom_Å": -0.8, "bonded_neighbours_Å": {"O97": "Si79 1.63, Mo138 1.91", "H98": "Cl141 1.32", "Mo138": "O140 1.68, O139 1.68, O97 1.91, Cl142 2.26", "Cl141": "H98 1.32"}, "bader_charges_e": {"O97": -1.39, "H98": 0.39, "Mo138": 2.58, "Cl141": -0.41}, "gap_eV": {"r²SCAN+rVV10": 3.51, "HSE06-D3(BJ)": 4.48}, "dipole_e_Å": -0.53}, {"state": "the surface without what leaves", "energy_eV": 0.15, "lengths_Å": {"Mo138–O97": 1.89}, "height_of_its_Mo_above_the_undisturbed_layer's_highest_heavy_atom_Å": -0.8, "bonded_neighbours_Å": {"O97": "Si79 1.64, Mo138 1.89", "Mo138": "O140 1.68, O139 1.68, O97 1.89, Cl142 2.26"}, "bader_charges_e": {"O97": -1.36, "Mo138": 2.58}, "gap_eV": {"r²SCAN+rVV10": 3.34, "HSE06-D3(BJ)": 4.3}, "dipole_e_Å": -0.31}], "positions_Å": {"the reaction's top": "Si79 11.23 6.60 14.85; O97 11.47 5.53 16.09; H98 10.56 5.63 16.96; Mo138 12.81 6.18 17.51; O139 14.17 6.18 16.52; O140 13.09 4.93 18.58; Cl141 10.14 6.17 18.30; Cl142 13.01 8.11 18.66"}}, {"sort": "an attack across the Si–O bond that anchors the inhibitor", "equation": "O–[C₃H₉Si]* + MoO₂Cl₂ → O–MoO₂Cl* + [C₃H₉Si]Cl", "outcome": "DFT converged a saddle, which in the learned potential leads from the whole precursor to the products. On the way in between the inhibitors, the potential found no hump that lay above both its own top of the reaction and a level 1.1 eV under the gas.", "values": [{"quantity": "energy of the saddle, from the layer and the gas apart", "eV": {"r²SCAN+rVV10": 0.92, "HSE06-D3(BJ)": 0.97, "optB88-vdW": 0.89, "rev-vdW-DF2": 1.13, "ωB97M-V": 0.82}, "agreement": "The slab's 5 methods with dispersion agree on the sign, and span 0.31 eV, or 34% of r²SCAN+rVV10's value."}, {"quantity": "barrier, from the bound precursor to the saddle", "eV": {"r²SCAN+rVV10": 1.48, "HSE06-D3(BJ)": 1.6, "optB88-vdW": 1.51, "rev-vdW-DF2": 1.54, "ωB97M-V": 1.43}, "agreement": "The slab's 5 methods with dispersion span 0.17 eV, or 11% of r²SCAN+rVV10's value."}, {"quantity": "reaction energy with all the products on the surface, from the layer and the gas apart", "eV": {"r²SCAN+rVV10": -0.43, "HSE06-D3(BJ)": -0.47, "optB88-vdW": -0.43, "rev-vdW-DF2": -0.19, "ωB97M-V": -0.5}, "agreement": "The slab's 5 methods with dispersion agree on the sign, and span 0.31 eV, or 72% of r²SCAN+rVV10's value."}, {"quantity": "reaction energy with its last product in the gas, from the layer and the gas apart", "eV": {"r²SCAN+rVV10": 0.21, "HSE06-D3(BJ)": 0.23, "optB88-vdW": 0.43, "rev-vdW-DF2": 0.34, "ωB97M-V": 0.23}, "agreement": "The slab's 5 methods with dispersion agree on the sign, and span 0.22 eV, or 105% of r²SCAN+rVV10's value."}], "states": [{"state": "the reaction's top", "energy_eV": 0.92, "lengths_Å": {"Si112–Cl141": 2.52, "Mo138–O96": 2.09, "Si112–O96": 2.15, "Mo138–Cl141": 2.47}, "height_of_its_Mo_above_the_undisturbed_layer's_highest_heavy_atom_Å": -1.0, "bonded_neighbours_Å": {"O96": "Si74 1.65, Si112 2.15, Mo138 2.09", "Si112": "C121 1.86, C113 1.88, C117 1.88, O96 2.15, Cl141 2.52", "Mo138": "O140 1.67, O139 1.72, O96 2.09, O94 2.47, Cl142 2.28, Cl141 2.47", "Cl141": "Mo138 2.47, Si112 2.52"}, "bader_charges_e": {"O96": -1.52, "Si112": 2.87, "Mo138": 2.6, "Cl141": -0.63}, "gap_eV": {"r²SCAN+rVV10": 2.94, "HSE06-D3(BJ)": 3.9}, "dipole_e_Å": -0.58}, {"state": "the products on the surface", "energy_eV": -0.43, "lengths_Å": {"Si112–Cl141": 2.13, "Mo138–O96": 1.93, "Si112–O96": 3.51, "Mo138–Cl141": 2.87}, "height_of_its_Mo_above_the_undisturbed_layer's_highest_heavy_atom_Å": -0.9, "bonded_neighbours_Å": {"O96": "Si74 1.61, Mo138 1.93", "Si112": "C113 1.85, C117 1.86, C121 1.86, Cl141 2.13", "Mo138": "O140 1.68, O139 1.70, O96 1.93, O94 2.32, Cl142 2.32, Cl141 2.87", "Cl141": "Si112 2.13, Mo138 2.87"}, "bader_charges_e": {"O96": -1.42, "Si112": 2.93, "Mo138": 2.65, "Cl141": -0.77}, "gap_eV": {"r²SCAN+rVV10": 3.47, "HSE06-D3(BJ)": 4.5}, "dipole_e_Å": -0.58}, {"state": "the surface without what leaves", "energy_eV": 0.21, "lengths_Å": {"Mo138–O96": 1.89}, "height_of_its_Mo_above_the_undisturbed_layer's_highest_heavy_atom_Å": -0.8, "bonded_neighbours_Å": {"O96": "Si74 1.61, Mo138 1.89", "Mo138": "O140 1.68, O139 1.69, O96 1.89, O94 2.38, Cl142 2.28"}, "bader_charges_e": {"O96": -1.39, "Mo138": 2.64}, "gap_eV": {"r²SCAN+rVV10": 3.62, "HSE06-D3(BJ)": 4.59}, "dipole_e_Å": -0.56}]}], "rates": {"celsius": [250, 400, 550], "gas_pressure_Pa": 10, "log10_collisions_with_a_site_per_second": [4.2, 4.2, 4.1], "the_whole_molecule": {"vibrations": "estimated", "entropy_of_adsorption_J_per_mol_K_at_400_C_and_1_bar": -180, "desorption": {"log10_rate_constant_per_second": {"r²SCAN+rVV10": [12.0, "at once", "at once"], "rev-vdW-DF2": ["at once", "at once", "at once"], "optB88-vdW": [11.4, 12.8, "at once"], "HSE06-D3(BJ)": [11.3, 12.7, "at once"], "ωB97M-V": [11.5, 12.8, "at once"]}}, "log10_share_of_sites_taken_if_it_did_not_react": {"r²SCAN+rVV10": [-7.8, -9.1, -9.8], "rev-vdW-DF2": [-9.2, -10.2, -10.8], "optB88-vdW": [-7.2, -8.6, -9.5], "HSE06-D3(BJ)": [-7.1, -8.5, -9.4], "ωB97M-V": [-7.3, -8.7, -9.5], "spread": [2.1, 1.7, 1.4]}}, "reactions": [{"equation": "O–H* + MoO₂Cl₂ → O–MoO₂Cl* + HCl", "vibrations": "calculated and estimated", "over_its_transition_state_from_the_bound_molecule": {"log10_prefactor_per_second_at_400_C": 13.2, "arrhenius_activation_energy_eV_at_400_C": {"r²SCAN+rVV10": 0.78, "rev-vdW-DF2": 0.75, "optB88-vdW": 0.77, "HSE06-D3(BJ)": 0.83, "ωB97M-V": 0.93}, "log10_rate_constant_per_second": {"r²SCAN+rVV10": [5.7, 7.4, 8.4], "rev-vdW-DF2": [6.0, 7.6, 8.6], "optB88-vdW": [5.8, 7.5, 8.5], "HSE06-D3(BJ)": [5.2, 7.0, 8.1], "ωB97M-V": [4.3, 6.3, 7.5], "spread": [1.7, 1.3, 1.1]}}, "log10_reverse_rate_constant_per_second": {"r²SCAN+rVV10": [7.9, 9.0, 9.8], "rev-vdW-DF2": [7.8, 9.0, 9.8], "optB88-vdW": [7.5, 8.8, 9.6], "HSE06-D3(BJ)": [7.2, 8.5, 9.4], "ωB97M-V": [6.8, 8.2, 9.1], "spread": [1.1, 0.8, 0.7]}, "desorption_of_its_by_product": {"log10_prefactor_per_second_at_400_C": 15.1, "arrhenius_activation_energy_eV_at_400_C": {"r²SCAN+rVV10": 0.42, "rev-vdW-DF2": 0.35, "optB88-vdW": 0.42, "HSE06-D3(BJ)": 0.38, "ωB97M-V": 0.37}, "log10_rate_constant_per_second": {"r²SCAN+rVV10": [11.1, 12.0, 12.6], "rev-vdW-DF2": [11.7, 12.5, 13.0], "optB88-vdW": [11.0, 12.0, 12.5], "HSE06-D3(BJ)": [11.4, 12.3, 12.8], "ωB97M-V": [11.6, 12.4, 12.9], "spread": [0.7, 0.5, 0.5]}}, "log10_chance_that_a_colliding_molecule_reacts_before_it_leaves": {"r²SCAN+rVV10": [-6.3, -5.9, -5.5], "rev-vdW-DF2": [-7.5, -6.8, -6.3], "optB88-vdW": [-5.6, -5.3, -5.0], "HSE06-D3(BJ)": [-6.1, -5.7, -5.4], "ωB97M-V": [-7.2, -6.5, -6.1], "spread": [1.9, 1.5, 1.3]}, "log10_rate_per_site_per_second_if_it_were_the_only_reaction": {"r²SCAN+rVV10": [-2.1, -1.7, -1.4], "rev-vdW-DF2": [-3.3, -2.6, -2.1], "optB88-vdW": [-1.4, -1.1, -0.9], "HSE06-D3(BJ)": [-1.9, -1.5, -1.3], "ωB97M-V": [-3.0, -2.4, -2.0], "spread": [1.9, 1.5, 1.2]}}, {"equation": "O–[C₃H₉Si]* + MoO₂Cl₂ → O–MoO₂Cl* + [C₃H₉Si]Cl, where the inhibitor's group is in square brackets", "vibrations": "estimated", "over_its_transition_state_from_the_bound_molecule": {"log10_prefactor_per_second_at_400_C": 13.2, "log10_rate_constant_per_second": {"r²SCAN+rVV10": [-1.6, 1.7, 3.8], "rev-vdW-DF2": [-2.2, 1.2, 3.4], "optB88-vdW": [-1.8, 1.5, 3.6], "HSE06-D3(BJ)": [-2.7, 0.8, 3.1], "ωB97M-V": [-1.1, 2.1, 4.1], "spread": [1.6, 1.3, 1.0]}}, "log10_rate_per_site_per_second_if_it_were_the_only_reaction": {"r²SCAN+rVV10": [-9.4, -7.4, -6.0], "rev-vdW-DF2": [-11.4, -8.9, -7.3], "optB88-vdW": [-9.0, -7.1, -5.8], "HSE06-D3(BJ)": [-9.8, -7.7, -6.3], "ωB97M-V": [-8.4, -6.6, -5.4], "spread": [3.0, 2.3, 1.9]}}]}}, "run_times": ["annealing of the layer with the learned potential PET-MAD and D3(BJ), 2 runs (137 to 149 atoms): 387 to 398 s each on 16 vCPUs (Intel Xeon).", "search for the precursor's poses on the layer with the learned potential PET-MAD and D3(BJ), 2 runs (142 to 154 atoms): 667 to 897 s each on 16 vCPUs (AMD EPYC, Intel Xeon).", "search for the precursor's reaction in the layer with the learned potential PET-MAD and D3(BJ), 4 runs (142 to 154 atoms): 1,865 to 2,678 s each on 16 vCPUs (AMD EPYC, Intel Xeon).", "r²SCAN+rVV10 relaxation of a molecule in the DFT code, with the learned potential PET-MAD choosing the steps, 3 runs (2 to 14 atoms): 15 to 26 s each on 8 vCPUs (AMD EPYC).", "r²SCAN+rVV10 single point of a molecule in the DFT code, with a search for lower electronic states, 3 runs (2 to 14 atoms): 16 to 33 s each on 8 vCPUs (AMD EPYC).", "r²SCAN+rVV10 relaxation, with the learned potential PET-MAD choosing the steps, 20 runs (128 to 154 atoms): 23 to 179 s each on 16 vCPUs (AMD EPYC, Intel Xeon).", "anneals by molecular dynamics, and relaxations with a learned potential, and not DFT, 7 runs (142 to 154 atoms): 36 to 184 s each on one shared H100.", "r²SCAN+rVV10 single point, with a search for lower electronic states, 15 runs (128 to 154 atoms): 70 to 268 s each on 16 vCPUs (AMD EPYC, Intel Xeon).", "r²SCAN+rVV10 search for a saddle in the DFT code, with the learned potential PET-MAD choosing the steps, 6 runs (142 to 154 atoms): 91 to 249 s each on 16 vCPUs (AMD EPYC, Intel Xeon).", "rev-vdW-DF2 single point, with a search for lower electronic states, 2 runs (137 to 149 atoms): 40 to 107 s each on 16 vCPUs (AMD EPYC, Intel Xeon).", "optB88-vdW single point, with a search for lower electronic states, 2 runs (137 to 149 atoms): 40 to 49 s each on 16 vCPUs (AMD EPYC).", "HSE06-D3(BJ) single point, with a search for lower electronic states, 2 runs (137 to 149 atoms): 447 to 627 s each on 16 vCPUs (Intel Xeon).", "ωB97M-V single point, with a search for lower electronic states, 2 runs (137 to 149 atoms): 503 to 916 s each on 16 vCPUs (AMD EPYC, Intel Xeon).", "rev-vdW-DF2 single point of a molecule in the DFT code, with a search for lower electronic states, 3 runs (2 to 14 atoms): 15 to 38 s each on 8 vCPUs (AMD EPYC, Intel Xeon).", "optB88-vdW single point of a molecule in the DFT code, with a search for lower electronic states, 3 runs (2 to 14 atoms): 11 to 40 s each on 8 vCPUs (AMD EPYC, Intel Xeon).", "HSE06-D3(BJ) single point of a molecule in the DFT code, with a search for lower electronic states, 3 runs (2 to 14 atoms): 14 to 51 s each on 8 vCPUs (AMD EPYC, Intel Xeon).", "ωB97M-V single point of a molecule in the DFT code, with a search for lower electronic states, 3 runs (2 to 14 atoms): 35 to 205 s each on 8 vCPUs (AMD EPYC, Intel Xeon).", "rev-vdW-DF2 single points on 6 structures in the DFT code, with a search for lower electronic states (154 atoms): 631 s on 16 vCPUs (Intel Xeon).", "optB88-vdW single points on 6 structures in the DFT code, with a search for lower electronic states (154 atoms): 287 s on 16 vCPUs (AMD EPYC).", "HSE06-D3(BJ) single points on 6 structures in the DFT code, with a search for lower electronic states (154 atoms): 3,437 s on 16 vCPUs (Intel Xeon).", "ωB97M-V single points on 6 structures in the DFT code, with a search for lower electronic states (154 atoms): 3,675 s on 16 vCPUs (AMD EPYC).", "r²SCAN+rVV10 force constants by finite differences in the DFT code, 7 runs (137 to 154 atoms): 111 to 1,601 s each on 16 vCPUs (AMD EPYC, Intel Xeon).", "r²SCAN+rVV10 force constants by finite differences in the DFT code (5 atoms): 143 s on 8 vCPUs (AMD EPYC).", "rev-vdW-DF2 single points on 7 structures in the DFT code, with a search for lower electronic states (142 atoms): 299 s on 16 vCPUs (AMD EPYC).", "optB88-vdW single points on 7 structures in the DFT code, with a search for lower electronic states (142 atoms): 269 s on 16 vCPUs (AMD EPYC).", "HSE06-D3(BJ) single points on 7 structures in the DFT code, with a search for lower electronic states (142 atoms): 3,182 s on 16 vCPUs (Intel Xeon).", "ωB97M-V single points on 7 structures in the DFT code, with a search for lower electronic states (142 atoms): 6,845 s on 16 vCPUs (AMD EPYC)."]}